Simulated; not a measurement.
{"formula": "Sr3Cu4Ga2", "space_group": "C2/m", "property": "orbital make-up of the electronic states", "method": {"name": "r²SCAN, with Löwdin's projections of the states", "program": "our DFT code", "known_error": "In our tests on 61 crystals, our DFT code and VASP agreed within 0.05 eV on a centre and 1 point on a share nine times in ten, but another choice of orbitals often changes a share by 10 to 60% of itself, and typically moves a centre by 0.1 eV, or by 0.3 for an early metal's d and 0.7 for a metal's p."}, "notes": ["Our DFT code projects the states on free atoms' orbitals, made orthogonal by Löwdin's method, and our own script averages over energy, so counts and shares are approximate.", "A shell's centre is the mean energy of the middle 80% of its filled states, over all its element's atoms, and its marks are the means around their 10% and 90% points. Its count includes its share of the bonds, so a formally empty shell has one too.", "Energies are from the Fermi level, and states are counted down to −12 eV, or −17 for Ga 4s and Ga 4p. A shell may have gaps between its marks, so its centre is a mean and needn't be a level. Weight in a distant band can pull a mark far out, and the centre too.", "Densities of states are of both spins, and are converged to about 5%, except beside narrow peaks and in dips. Those at the Fermi level are averaged over about 0.1 eV, so beside a steep edge they take in its tail.", "The rest of the states lies in shells that aren't named, such as most elements' outer s, or in no orbital, as between the atoms. Most metals' empty p shells aren't projected on, so their neighbours' counts and shares take in part of that weight.", "The empty d shell of Sr is projected on for the shares, and not for the counts.", "The d shell of Sr is wide enough to take in part of the neighbours' states, so its weight at the Fermi level can be too high."], "structure": {"cell": {"a": 11.138, "b": 4.334, "c": 8.461, "beta": 102.55}, "sites": [["Sr", "2a", 0, 0, 0], ["Sr", "4i", 0.3764, 0, 0.6161], ["Cu", "4i", 0.0865, 0, 0.6446], ["Cu", "4i", 0.2487, 0, 0.9179], ["Ga", "4i", 0.326, 0, 0.2135]], "relaxed_in": "r²SCAN", "starting_structure": "a calculated one from the Alexandria database"}, "values": {"filled_shells": {"Cu 3d": {"electrons_per_atom": 9.8, "centre_eV": -3.08, "lower_mark_eV": -3.8, "upper_mark_eV": -2.4}, "Ga 4s": {"electrons_per_atom": 1.5, "centre_eV": -6.33, "lower_mark_eV": -8.1, "upper_mark_eV": -1.8}, "Ga 4p": {"electrons_per_atom": 3.3, "centre_eV": -2.14, "lower_mark_eV": -4.7, "upper_mark_eV": -0.3}}, "states_at_the_fermi_level_per_eV_per_atom": 0.45, "mean_states_per_eV_per_atom_in_ranges_from_the_fermi_level": {"−1.5 to 0 eV": 0.47, "−0.3 to 0 eV": 0.52, "0 to 0.3 eV": 0.36, "0 to 1.5 eV": 0.5}, "shares_at_the_fermi_level_percent": {"Ga 4p": 36, "Sr 4d": 36, "Cu 3d": 11, "Ga 4s": 2, "the rest": 15}, "states_at_the_fermi_level_per_eV_per_atom_of_its_element": {"Sr 4d": 0.48, "Cu 3d": 0.11, "Ga 4s": 0.036, "Ga 4p": 0.72}}, "ground_state": {"method": "r²SCAN", "program": "our DFT code", "energy_above_hull_meV_per_atom": 17, "magnetic_order": "none"}, "notes_on_the_results": {"notes": ["Within 1.5 eV of the Fermi level the density of states, per eV and atom and averaged over about 0.1 eV, is highest (0.75) at +1.05 eV. Within 1.5 eV of the Fermi level it is lowest (0.31) at +0.25 eV."]}, "run_times": {"this_property": ["Our DFT code, r²SCAN single point with density of states, 2 runs (9 atoms, 405 k-points, 2,048-point k-mesh for the density of states): 50 to 51 s each on 16 vCPUs (AMD EPYC).", "Of these, the runs added for the analysis of the shells (methods run: r²SCAN) used 14 vCPU-minutes.", "Of these, the runs added for the analysis of the Fermi level (methods run: r²SCAN) used 13 vCPU-minutes.", "A calculation may also rest on runs that weren't added for it."]}}